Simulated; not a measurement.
{"formula": "K2TlTaTe4", "space_group": "I-4", "property": "refractive index and optical absorption", "method": {"name": "r²SCAN+rVV10 by independent particles, moved to HSE06's gap, without excitons, local fields, phonons or spin–orbit coupling", "program": "dft", "known_error": "In our tests on 54 crystals with direct gaps over 1.2 eV, it missed the refractive index measured below the gap by 3% on average, while Abbe numbers were about a quarter too high, and absorption near the edge was often only half the measured."}, "notes": ["The onsets share the error of HSE06's gap. In our tests on 150 semiconductors to which it gave 1 to 4 eV, HSE06 missed the measured gap by 0.3 eV on average, and was up to about 1 eV too narrow in ionic ones.", "Coordinates of k are in the reciprocal axes of the conventional cell.", "The remaining notes are on the crystal's structure and ground state.", "The gap in r²SCAN+rVV10 is typically 20 to 30% too narrow, by our tests."], "caution": "Some of these results are doubtful; see the notes after them.", "values": {"refractive_index_at_long_wavelengths": 2.55, "electronic_permittivity": 6.49, "refractive_index_at_589_nm": 3.43, "refractive_index_at_589_nm_by_polarisation": {"across c": 3.67, "along c": 2.88}, "birefringence_at_long_wavelengths": 0.307, "birefringence_at_589_nm": 0.787, "abbe_number": null, "onset_of_direct_absorption_at_1_per_μm_eV": 1.89, "onset_above_band_gap_eV": 0.25, "onset_of_direct_absorption_at_10_per_μm_eV": 2.15, "direct_absorption_at_589_nm_per_μm": 7.1, "efficiency_of_an_ideal_solar_cell_0.5_μm_thick_by_direct_absorption_percent": 20.9}, "structure": {"cell": {"a": 8.805, "c": 8.564}, "sites": [["K", "2a", 0, 0, 0], ["K", "2c", 0, 0.5, 0.25], ["Tl", "2b", 0, 0, 0.5], ["Ta", "2d", 0, 0.5, 0.75], ["Te", "8g", 0.1706, 0.3196, 0.5828]], "relaxed_in": "r²SCAN+rVV10", "starting_structure": "a calculated one from the Alexandria database"}, "ground_state": {"method": "r²SCAN+rVV10", "program": "dft", "energy_above_hull_meV_per_atom": 109, "magnetic_order": "none"}, "notes_on_the_results": {"notes": ["Every transition is moved up by 0.44 eV, which makes the least direct gap 1.89 eV, as in HSE06. The band gap in HSE06 is 1.65 eV, and without phonons nothing is absorbed between the two.", "The transition across r²SCAN+rVV10's least direct gap, at the zone-boundary point k = (1, 0, 0), is allowed: its Kane energy 2|p|²/m is 1.03 eV, as a mean over polarisations (1.5 across c and 0.00 along c). That is summed over the 2 transitions within about 0.03 eV of the lowest.", "The polarisations' onsets lie close together: their spread, from where one reaches 1 per μm to where all do, is 0.03 eV.", "Up to 9 eV, the mean ε₂, smoothed by 0.1 eV, has peaks of 6.6 at 2.6 eV, 6.6 at 3.0 eV, 5.8 at 4.4 eV and 5.9 at 6.1 eV.", "Light of 589 nm lies above the direct gap, so the index there is the real part of a complex one, which we haven't tested and which can change fast with the wavelength. The mean index rises by 0.0624 from 656 to 486 nm, for an Abbe number of 39.0, which doesn't count, since the crystal absorbs at or near those wavelengths.", "Sunlight (AM1.5G) offers 24.2 mA/cm² above the band gap of 1.65 eV, of which a film 500 nm thick on a mirror, with no reflection at its front, absorbs 17.0 by direct transitions. With only the radiative loss of a perfect absorber with that gap, a film's efficiency would be 20.9%.", "Spin–orbit coupling, which is left out, narrows the least direct gap by 0.16 eV, and may move the onsets by as much. The absorption at 589 nm could then be much stronger."]}, "run_times": {"this_property": ["HSE06 single point with band energies (8 atoms, 45 k-points, bands at 4 k-points): 35 s on 16 vCPUs (Intel Xeon).", "r²SCAN+rVV10 single point with independent-particle optics (8 atoms, 4×4×4 k-mesh, 115 bands, k·p interpolation between the k-points): 63 s on 4 vCPUs (Intel Xeon).", "r²SCAN+rVV10 single point with independent-particle optics (8 atoms, 4×4×4 k-mesh, 1 k-point for the optics, 20 empty bands): 38 s on 4 vCPUs (Intel Xeon).", "Together these used 16 vCPU-minutes."]}}